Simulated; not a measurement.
{"material": "amorphous W₅₆Co₃₉Si₅", "nominal_atomic_percent": {"Co": 39.0, "Si": 5.0, "W": 56.0}, "how_its_cells_were_made": "The learned potential PET-OMat-S 1.0 cooled 6 melts of about 100 atoms (starting temperature 2600 to 3100 K) at 29 to 34 K/ps, with its pressure corrected to DFT's, to 45% of their starting temperature, and then to 300 K in a few ps. VASP, in r²SCAN at one k-point, with collinear spin from a ferromagnetic start, then relaxed each glass's atoms and volume at 0 K. So fast a quench leaves more disorder than a real glass has, and the composition may really crystallise or unmix.", "cell": "Number 3 of 6. One cell's values scatter about the glass's.", "atoms_in_the_cell": {"Co": 38, "Si": 5, "W": 55}, "structure": {"method": "A learned potential's quench, relaxed in r²SCAN by VASP.", "cubic_cell_side_angstrom": 11.054, "positions_angstrom": {"Co": [[11.01, 2.51, 0.62], [10.93, 1.46, 6.77], [7.06, 1.67, 9.79], [0.93, 10.26, 3.69], [9.9, 4.21, 2.35], [4.1, 1.73, 4.53], [3.51, 3.21, 6.38], [2.66, 2.17, 8.58], [4.43, 1.0, 9.85], [5.45, 2.26, 0.6], [1.42, 3.75, 9.92], [7.5, 3.07, 7.82], [3.3, 4.73, 8.29], [9.8, 10.52, 2.63], [0.44, 5.87, 3.76], [5.42, 6.61, 3.27], [9.37, 7.88, 8.05], [3.57, 7.93, 3.81], [10.93, 8.9, 1.44], [1.7, 8.67, 10.89], [9.68, 3.47, 7.14], [2.34, 0.97, 2.75], [2.08, 6.34, 7.28], [5.79, 2.45, 6.04], [10.2, 10.75, 5.16], [2.7, 4.86, 0.9], [10.43, 10.29, 7.82], [3.93, 3.72, 10.39], [9.61, 6.67, 1.96], [8.11, 9.75, 4.28], [8.41, 7.68, 5.76], [4.76, 0.52, 2.32], [10.84, 6.27, 6.3], [7.86, 6.71, 9.66], [6.6, 0.82, 7.51], [7.68, 7.55, 3.38], [8.72, 5.19, 0.28], [2.45, 9.31, 2.19]], "Si": [[6.74, 6.19, 5.2], [3.29, 5.67, 3.01], [10.43, 8.7, 6.23], [10.87, 9.92, 9.98], [8.72, 2.7, 3.45]], "W": [[6.02, 8.5, 10.55], [3.65, 8.15, 9.18], [9.27, 5.76, 4.47], [10.72, 3.52, 4.91], [10.87, 1.55, 2.87], [10.2, 8.32, 3.75], [8.01, 2.82, 1.02], [10.72, 5.65, 8.76], [0.37, 1.41, 9.37], [9.5, 3.31, 9.72], [1.27, 3.72, 2.58], [3.71, 2.99, 2.5], [7.58, 0.4, 2.58], [8.32, 9.5, 9.59], [7.68, 3.87, 5.45], [6.44, 11.0, 0.25], [5.96, 8.56, 5.1], [5.96, 0.11, 5.0], [8.38, 5.65, 7.38], [5.76, 4.96, 7.28], [3.43, 10.35, 4.33], [2.31, 10.57, 9.04], [9.2, 0.56, 0.16], [0.08, 5.04, 0.42], [5.13, 2.79, 8.47], [5.03, 6.02, 9.7], [1.75, 1.82, 5.07], [7.46, 4.96, 2.84], [6.82, 4.22, 10.06], [3.77, 10.17, 0.31], [1.33, 7.02, 1.85], [8.36, 1.31, 5.49], [8.94, 1.09, 8.34], [2.5, 1.89, 0.22], [6.25, 2.48, 3.37], [6.49, 7.74, 7.7], [3.85, 0.71, 6.91], [6.88, 6.76, 1.08], [5.38, 10.13, 8.59], [1.05, 3.71, 7.4], [3.71, 9.04, 6.65], [2.02, 6.3, 10.08], [4.14, 6.52, 5.89], [1.53, 7.93, 5.13], [0.94, 11.02, 0.89], [0.94, 8.18, 8.26], [3.96, 7.4, 1.01], [10.28, 7.5, 10.62], [8.03, 9.91, 6.83], [5.68, 9.18, 2.44], [8.32, 8.95, 1.33], [2.06, 4.85, 5.18], [4.97, 4.36, 4.54], [5.28, 4.73, 1.39], [1.39, 10.48, 6.35]]}}, "density": {"method": "The volume that VASP's r²SCAN gave after the learned potential's quench.", "known_error": "Against 31 measured amorphous metals it was 3% high on average, and its root-mean-square error in a change was 9%.", "g_per_cm3": 15.4}}